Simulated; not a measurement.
{"kind": "a ferroelectric domain wall in a random alloy", "material": "Hf₀.₉₈₂Si₀.₀₁₈O₂", "phase": "the polar orthorhombic phase (Pca2₁), with its long axis a, its polar and spacer layers of oxygen stacked along b, and its polar axis c. Its non-polar parent is taken as the cubic fluorite", "condition": "on its own relaxed lattice", "wall": "180° wall on (010), with the tetragonal pattern reversed and the polar layers in register, which is locally Pbca", "domains": "B is A under the operation (a,b,−c) about a cation's site of the cubic fluorite. The tetragonal pattern is the oxygen columns' alternating shift along a.", "route": "As the wall moves, each oxygen stays within its own tetrahedron of cations.", "method": "Plane-wave PAW DFT at 0 K, with no applied field and no zero-point energy, in the DFT code, whose builds are named with the runs below. The main method is r²SCAN+rVV10, on whose forces the structures were relaxed. The periodic cell has 168 sites and two walls, and is 35 Å long. It holds one random arrangement (number 1), with the guests spread evenly over the planes, and its lattice is the single domain's, relaxed in the host's shape. The wall's energy is the mean of four walls, from two cells in which the domains have changed places, so that the alloy's local preference for either domain cancels. One wall was then put at four places, 5.0 Å apart, which climbing elastic bands join. The learned potential PET-MAD proposed starts and steps. It relaxed 6 shaken copies of each single domain, 11 of each place of the wall and several starting paths for each band, and DFT tried the lowest. A copy of a single domain in which a row had reversed wasn't counted, though in a rich alloy one can be lower. The values in r²SCAN, PBEsol, LDA and HSE06 are single points on the main method's structures, stretched as each one's lattice of the pure host is, which tend to agree better than separate relaxations would. In a rich alloy the pure host's stretch leaves the other methods under stress. The DFT code's energies are on a shifted 2×2×1 k-mesh, at a cutoff of 540 eV (510 in HSE06). Its search for lower electronic states was on for each of those points, which were closed shells, without spin.", "numerical_checks": "One arrangement in a small cell is only a sample. Along one series of AlScN the wall's energy strayed from a smooth trend by up to about 20%. Barriers hold only for the cell that is named, since in AlN eight lone defects' effects on one changed by 100% of their mean size, on average, in a cell of twice the area.", "series": ["The 180° wall on (010), with the tetragonal pattern reversed and the polar layers in register, which is locally Pbca, moving so that each oxygen stays within its own tetrahedron of cations, in HfO₂ alloyed with Si, in arrangement 1, changing the share of its Hf that is replaced", "The 180° wall on (010), with the tetragonal pattern reversed and the polar layers in register, which is locally Pbca, moving so that each oxygen stays within its own tetrahedron of cations, in HfO₂ with about 2% of its Hf replaced, in arrangement 1, changing the guests"], "lab_check": "No measured wall energy, barrier or binding energy was found for HfO₂ or ZrO₂, so these values are unchecked. Of the first twelve 180° walls calculated in Hf₀.₅Zr₀.₅O₂, the main method's lowest is the one that is locally Pbca, which is the one that has been imaged (PMC8814215). That is a weak test, since earlier calculations agree. A preprint's line scans find more La at two of HfO₂'s walls than in the domains (arXiv:2603.15041), and our mark, set beforehand, was that La paired with a vacancy binds by over 0.05 eV at more than half of the walls. It does so at four of the six that were calculated, one of them by only 0.07 eV, and the other two give no binding, since the vacancy hops. That too is weak, as it tests only a sign, and our rule for telling a hop was settled after those runs.", "wall_energy_mJ_per_m2": {"r²SCAN+rVV10": -37, "r²SCAN": -21, "PBEsol": -27, "LDA": -39, "HSE06": -11}, "mean_barrier_of_the_three_steps_in_both_directions_mJ_per_m2": {"r²SCAN+rVV10": 544, "r²SCAN": 519, "PBEsol": 489, "LDA": 512, "HSE06": 481}, "agreement": "The methods agree on the sign of the wall's energy, and span 72% of the largest value. The methods agree on the sign of the mean barrier to one step of the wall, and span 12% of the largest value.", "frame": "The wall lies in the xy plane, with the domain A above it and B below, and a step moves it upwards, so that B grows. From the non-polar parent, A's cations are shifted against its anions towards +x, and B's towards −x, and at a 90° wall both towards +z as well. A row is a line of atoms along x.", "steps": [{"band": 1, "cations_beside_the_oxygens_that_move": {"Hf": 8}, "barrier_upwards_and_downwards_eV": {"r²SCAN+rVV10": [2.143, 2.079], "r²SCAN": [2.082, 2.012], "PBEsol": [1.944, 1.889], "LDA": [1.989, 1.943], "HSE06": [1.965, 1.893]}}, {"band": 2, "cations_beside_the_oxygens_that_move": {"Hf": 7, "Si": 1}, "barrier_upwards_and_downwards_eV": {"r²SCAN+rVV10": [1.823, 1.378], "r²SCAN": [1.687, 1.272], "PBEsol": [1.685, 1.182], "LDA": [1.813, 1.266], "HSE06": [1.585, 1.163]}}, {"band": 3, "cations_beside_the_oxygens_that_move": {"Hf": 8}, "barrier_upwards_and_downwards_eV": {"r²SCAN+rVV10": [1.459, 1.871], "r²SCAN": [1.441, 1.829], "PBEsol": [1.251, 1.718], "LDA": [1.211, 1.716], "HSE06": [1.291, 1.684]}}], "in_r²SCAN+rVV10": {"lattice_Å": {"a": 5.241, "b": 5.007, "c": 5.038}, "shift_between_the_domains_as_a_share_of_the_pure_host's": 0.965, "wall's_area_in_the_cell_Å2": 52.8, "pure_host's_wall_energy_mJ_per_m2": -39, "bonds_and_charges": {"about": "An ion's neighbours are the counter-ions within 1.27 times the mean of its three shortest bonds.", "in_a_single_domain": {"O": {"least_and_most_Bader_charge": [-1.52, -1.29]}, "Hf": {"ions_by_number_of_neighbours": {"6": 2, "7": 53}, "shortest_mean_longest_bond_Å": [1.963, 2.143, 2.406], "least_and_most_Bader_charge": [2.72, 2.74]}, "Si": {"ions_by_number_of_neighbours": {"6": 1}, "shortest_mean_longest_bond_Å": [1.752, 1.858, 2.118], "least_and_most_Bader_charge": [3.3, 3.3]}}, "within_2.9_Å_of_the_walls": {"O": {"least_and_most_Bader_charge": [-1.51, -1.35]}, "Hf": {"ions_by_number_of_neighbours": {"7": 16}, "shortest_mean_longest_bond_Å": [1.988, 2.143, 2.303], "least_and_most_Bader_charge": [2.73, 2.74]}}}}, "gap_on_the_k-mesh,_which_misses_Γ,_in_a_single_domain_and_with_the_walls_eV": {"r²SCAN+rVV10": [4.97, 4.82], "HSE06": [6.1, 5.94]}, "structure_in_r²SCAN+rVV10": {"about": "The atoms within 2.9 Å of the plane where the domains were joined, in Å.", "cell": [[5.038, 5.241, 0.0], [-5.038, 5.241, 0.0], [0.157, 0.038, 34.979]], "atoms": ["O 1.859 0.646 -2.083", "O -0.650 7.176 -2.073", "O 1.871 3.269 -2.856", "O 4.373 4.532 -2.821", "O 1.870 5.885 -2.090", "O -0.649 1.925 -2.089", "O -3.156 3.268 -2.859", "O -0.633 4.555 -2.857", "Hf -0.020 0.162 -1.112", "Hf 2.514 2.419 -1.138", "Hf 0.012 5.402 -1.124", "Hf -2.517 2.412 -1.129", "O 1.249 1.354 0.232", "O -1.268 6.482 0.260", "O 1.225 3.844 -0.193", "O 3.710 3.967 -0.099", "O 1.259 6.591 0.245", "O -1.269 1.245 0.257", "O -3.827 3.844 -0.217", "O -1.298 3.974 -0.222", "Hf -0.023 2.799 1.170", "Hf -2.575 5.049 1.138", "Hf -0.055 8.019 1.177", "Hf 2.474 5.040 1.263", "O 0.778 2.026 2.885", "O -2.051 6.003 2.883", "O 0.583 4.624 2.098", "O 3.095 3.242 2.410", "O 0.754 7.213 2.805", "O -1.783 0.715 2.863", "O -4.421 4.565 2.084", "O -1.826 3.363 2.156"]}, "run_times": ["r²SCAN+rVV10 relaxation of the unit cell, with starts or steps proposed by the learned potential PET-MAD, and its Berry phases (12 atoms): 73 s on 8 vCPUs (AMD EPYC).", "r²SCAN+rVV10 relaxations and elastic bands of a clean wall in the DFT code, with starts or steps proposed by the learned potential PET-MAD and a rough term for long-range fields (84 atoms): 2,185 s on 16 vCPUs (AMD EPYC).", "r²SCAN+rVV10 single points, with a search for lower electronic states, 2 runs (84 to 168 atoms): 265 to 1,904 s each on 16 vCPUs (AMD EPYC).", "r²SCAN+rVV10 relaxations of the alloy's two single domains, in the DFT code, with starts or steps proposed by the learned potential PET-MAD (168 atoms): 812 s on 16 vCPUs (Intel Xeon).", "r²SCAN+rVV10 relaxations of the alloy with the wall at one place, in the DFT code, with starts or steps proposed by the learned potential PET-MAD, 5 runs (168 atoms): 344 to 986 s each on 16 vCPUs (AMD EPYC 9755, Intel Xeon).", "r²SCAN+rVV10 elastic bands of one step of the wall, in the DFT code, with starts or steps proposed by the learned potential PET-MAD, 3 runs (168 atoms): 3,198 to 3,865 s each on 16 vCPUs (AMD EPYC, AMD EPYC 9755, Intel Xeon).", "r²SCAN relaxation of the unit cell, with starts or steps proposed by the learned potential PET-MAD, and its Berry phases (12 atoms): 61 s on 8 vCPUs (AMD EPYC).", "r²SCAN single points, with a search for lower electronic states (168 atoms): 2,780 s on 16 vCPUs (Intel Xeon).", "PBEsol relaxation of the unit cell, with starts or steps proposed by the learned potential PET-MAD, and its Berry phases (12 atoms): 63 s on 8 vCPUs (AMD EPYC).", "PBEsol single points, with a search for lower electronic states (168 atoms): 706 s on 16 vCPUs (Intel Xeon).", "LDA relaxation of the unit cell, with starts or steps proposed by the learned potential PET-MAD, and its Berry phases (12 atoms): 55 s on 8 vCPUs (AMD EPYC).", "LDA single points, with a search for lower electronic states (168 atoms): 735 s on 16 vCPUs (Intel Xeon).", "HSE06 relaxation of the unit cell, with starts or steps proposed by the learned potential PET-MAD (12 atoms): 63 s on 8 vCPUs (AMD EPYC).", "HSE06 single points, with a search for lower electronic states (168 atoms): 21,263 s on 16 vCPUs (Intel Xeon)."]}